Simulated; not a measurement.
{"material": "amorphous SiO₂/largely crystalline HfO₂ with an oxide layer of 75% Zr and 25% Al", "family": "dipole layers between amorphous silica and largely crystalline hafnia", "design": {"dopant": "Zr", "codopant": "Al", "share": 25}, "added_cations_1e14_per_cm2": {"Al": 1.81, "Zr": 5.44}, "method": "Learned potentials made this structure. NEP89 quenched the two films, and PET-MAD relaxed them, and then, with every mass set to 25 u, melted the middle of the stack at 5000 K, held it at 3200 K for 4.5 ps, cooled it to 1400 K in 9 ps and then to 100 K, and relaxed it. r²SCAN at 500 eV (PAW, Γ point, dipole correction) then relaxed it for up to 12 steps, towards 0.12 eV/Å. Atoms tagged 0 stayed where the potentials put them, and those tagged 2 moved as one body. The undoped stacks' and crystalline oxides' values were calculated beforehand in the DFT code, with the same PAW files. A threshold shift is the vacuum step of a blank, which is the same stack with a layer of HfO₂, less this stack's.", "check_against_measurements": "This method missed its check: for six elements, differences between mean shifts were 0.32 V off, where 0.25 was allowed and predicting no change gives 0.44. That supports a large change's direction, and not its size. The other quantities are unchecked. Measured with Al alone, in other stacks: +40 mV for each 10¹⁴/cm² (Suarez-Segovia et al., IEEE Electron Device Letters), and +0.12 V for 0.56 nm of its oxide (Zheng et al., IEEE Transactions on Electron Devices, 2022). No measured shift was compared for Zr.", "limits": "There is no silicon channel, gate metal or fixed charge, and the layer was put at the interface by hand. The potentials have no explicit long-range electrostatics. PET-MAD's energies favour large dipoles more than r²SCAN's do, so it probably exaggerates differences between layers. The slab's free faces can set its gap. The melt's height is fixed by an assumed volume for each oxide, which the added thickness mostly repeats.", "note": "This is one small glass. Its step scatters from glass to glass by 0.6 to 1.2 V, depending on the layer, so only the mean of many is a prediction. A state's shares are as the DFT code divides it among the atoms, and another division would give other shares.", "zero_of_the_shifts": "The blank only adds HfO₂ to HfO₂, which should shift nothing, yet its vacuum step lies 0.26 ± 0.05 V from that of the stack with no layer, for an unknown cause. So the zero of these shifts is unsure by about that much, and those from the blank were mostly more negative than the measured ones. This layer's mean shift is negative from the blank and positive from the stack with no layer, so the calculation doesn't show which way it moves a threshold.", "threshold_shift_of_all_cells_V": {"mean": -0.049, "standard_error": 0.066, "cells": 128, "mean_from_the_stack_with_no_layer": 0.216}, "r2SCAN": {"vacuum_step_hafnia_less_silica_eV": -1.204, "slab_gap_eV": 4.182, "highest_filled_state_shares": {"Si": 0.0, "O": 0.95, "Hf": 0.05, "Zr": 0.0, "Al": 0.0}, "lowest_empty_state_shares": {"Si": 0.01, "O": 0.37, "Hf": 0.17, "Zr": 0.45, "Al": 0.0}, "threshold_shift_V": -0.888, "largest_force_left_eV_per_angstrom": 0.033, "dopants": {"Al": {"effective_coordination_number": 4.4, "oxygen_bond_angstrom": 1.815, "share_of_its_oxygens_on_Si": 0.0, "share_of_its_oxygens_on_Hf": 0.67}, "Zr": {"effective_coordination_number": 4.96, "oxygen_bond_angstrom": 2.061, "share_of_its_oxygens_on_Si": 0.39, "share_of_its_oxygens_on_Hf": 0.35}}, "Si_O_Si_bridges": 42, "oxygens_on_one_Si": 12, "O_O_bonds": 0}, "structure_from_the_learned_potentials": {"cell_angstrom": [10.5, 10.5, 29.0], "elements": "Si O Si Si Si O O O O Si O O Si O O O O O Si O O Si O O Si Si O Si O Si O O O O Si O O Si O Si O O O Si Si O Si Si Si O Si O O O Si O O O O O O O O Si O O O O O Si O O O Hf Hf Hf Hf Hf Hf O Hf O Hf O O O O O Hf Hf O O O O Hf O O O Hf O O O O O Hf O O O O Hf Hf Hf Hf O O O O O O O O Hf O Hf O O O Hf O O O O Hf O O O O Hf O Hf O O Hf O O O O O Zr O O O Zr Zr Zr O Al Zr O O O O O O O Zr Al", "tags": "11110110001110111110001100100110001001000111100100111100011001000011011112122121111121212221122221111212121121221211221111211221112211222222122211111111111111111111111", "positions_angstrom": [[9.174, 8.502, 11.742], [10.19, 9.678, 11.836], [4.913, 8.902, 10.391], [2.542, 7.692, 9.392], [8.864, 7.868, 6.351], [1.727, 2.79, 13.134], [1.794, 7.034, 10.625], [5.533, 2.681, 6.688], [7.373, 4.471, 6.048], [2.384, 2.802, 8.904], [0.083, 1.732, 14.726], [8.99, 3.792, 10.393], [5.022, 3.702, 11.121], [10.433, 10.126, 8.579], [5.325, 10.46, 10.49], [8.693, 1.254, 9.739], [8.367, 8.464, 10.366], [3.171, 1.542, 9.589], [7.552, 7.552, 9.306], [9.747, 3.645, 5.399], [7.304, 3.575, 8.492], [9.928, 2.061, 5.779], [5.905, 3.69, 12.469], [9.97, 6.997, 11.806], [4.35, 5.27, 8.808], [6.373, 3.944, 7.199], [3.399, 9.009, 9.76], [0.784, 9.171, 7.567], [3.167, 4.187, 8.689], [1.124, 6.674, 12.02], [3.481, 3.722, 11.597], [6.188, 0.344, 5.669], [8.029, 0.079, 7.515], [1.421, 7.861, 8.252], [1.873, 3.641, 11.712], [2.064, 2.247, 7.44], [4.922, 0.519, 8.022], [7.184, 2.996, 13.212], [10.311, 8.581, 6.43], [8.949, 4.845, 6.181], [3.718, 6.763, 8.888], [5.697, 9.517, 18.563], [7.745, 1.952, 12.092], [8.467, 4.56, 9.057], [4.731, 1.122, 9.546], [1.906, 10.106, 6.884], [2.13, 1.106, 6.307], [8.934, 2.241, 10.996], [5.07, 1.144, 6.522], [5.334, 5.141, 7.539], [3.584, 1.868, 16.694], [4.864, 1.247, 15.867], [5.435, 2.465, 10.134], [7.859, 5.975, 9.566], [7.746, 10.481, 5.909], [3.649, 1.097, 5.724], [9.071, 6.394, 5.676], [5.179, 5.021, 10.185], [6.833, 6.339, 12.162], [9.815, 1.931, 7.408], [0.899, 1.515, 5.308], [3.306, 0.742, 17.805], [9.45, 4.824, 7.738], [9.256, 0.728, 8.347], [8.181, 7.773, 7.836], [7.981, 8.925, 5.469], [5.137, 9.304, 14.456], [6.832, 2.566, 14.718], [8.751, 1.072, 5.192], [1.241, 2.819, 14.727], [6.012, 8.042, 9.515], [1.389, 3.208, 10.175], [3.322, 8.57, 19.143], [7.119, 9.089, 23.379], [5.194, 7.573, 18.733], [8.869, 6.505, 22.28], [5.366, 1.253, 22.278], [3.834, 4.604, 19.732], [5.366, 6.503, 22.281], [7.521, 4.227, 17.467], [7.352, 4.817, 19.549], [7.478, 9.327, 16.078], [0.282, 5.965, 16.053], [10.496, 8.197, 16.729], [1.865, 10.384, 23.749], [9.039, 3.793, 19.706], [0.122, 5.096, 21.801], [3.779, 6.028, 18.231], [0.118, 9.092, 23.38], [1.866, 6.503, 22.285], [0.114, 10.346, 21.796], [1.804, 0.728, 20.137], [4.227, 6.812, 14.177], [3.615, 10.341, 21.794], [0.118, 3.84, 23.382], [7.118, 2.366, 21.99], [1.865, 2.69, 23.805], [5.627, 3.8, 19.639], [9.147, 7.548, 18.508], [5.306, 6.312, 20.246], [8.847, 6.382, 20.103], [8.868, 7.941, 23.807], [0.415, 8.412, 19.297], [5.366, 10.382, 23.75], [7.128, 0.381, 19.396], [0.118, 7.622, 21.99], [8.414, 4.053, 13.403], [9.954, 6.626, 14.379], [8.865, 10.382, 23.754], [3.612, 0.04, 19.611], [8.868, 1.254, 22.279], [3.618, 9.09, 23.378], [0.338, 4.586, 19.82], [1.867, 7.943, 23.808], [6.852, 1.282, 17.648], [0.37, 0.235, 17.628], [7.119, 10.34, 21.794], [3.616, 7.616, 21.992], [2.124, 6.617, 16.447], [8.462, 9.327, 18.997], [4.938, 7.824, 16.692], [6.218, 2.91, 16.582], [0.117, 2.374, 21.987], [4.082, 6.176, 16.024], [1.777, 7.53, 13.186], [7.118, 7.616, 21.991], [8.864, 5.132, 23.751], [10.482, 10.435, 19.496], [8.903, 1.09, 20.117], [6.965, 6.635, 18.213], [5.367, 2.69, 23.804], [3.613, 5.089, 21.798], [1.89, 7.266, 18.506], [5.309, 1.008, 20.173], [7.115, 5.09, 21.796], [3.616, 2.367, 21.99], [5.365, 5.131, 23.754], [3.616, 3.838, 23.381], [8.869, 2.691, 23.807], [1.864, 1.255, 22.276], [2.057, 3.638, 19.571], [5.368, 7.941, 23.805], [7.117, 3.838, 23.379], [1.867, 5.133, 23.761], [2.319, 10.465, 12.949], [2.422, 2.244, 15.673], [7.298, 6.658, 14.788], [10.248, 9.735, 14.681], [0.45, 0.578, 13.07], [1.159, 5.054, 12.134], [2.366, 9.416, 15.647], [0.84, 4.264, 15.301], [8.492, 5.929, 13.065], [8.911, 8.306, 15.163], [5.917, 7.592, 13.377], [4.752, 8.353, 11.905], [0.737, 9.799, 16.203], [5.652, 9.901, 16.342], [0.278, 5.833, 18.187], [1.908, 6.189, 20.165], [4.261, 3.21, 17.308], [8.839, 6.533, 16.68], [5.666, 5.002, 16.014], [10.291, 1.921, 11.744], [8.197, 8.404, 13.08], [3.071, 8.95, 13.883], [7.215, 5.789, 16.527]]}, "structure_after_r2SCAN": {"cell_angstrom": [10.5, 10.5, 29.0], "elements": "Si O Si Si Si O O O O Si O O Si O O O O O Si O O Si O O Si Si O Si O Si O O O O Si O O Si O Si O O O Si Si O Si Si Si O Si O O O Si O O O O O O O O Si O O O O O Si O O O Hf Hf Hf Hf Hf Hf O Hf O Hf O O O O O Hf Hf O O O O Hf O O O Hf O O O O O Hf O O O O Hf Hf Hf Hf O O O O O O O O Hf O Hf O O O Hf O O O O Hf O O O O Hf O Hf O O Hf O O O O O Zr O O O Zr Zr Zr O Al Zr O O O O O O O Zr Al", "tags": "11110110001110111110001100100110001001000111100100111100011001000011011112122121111121212221122221111212121121221211221111211221112211222222122211111111111111111111111", "positions_angstrom": [[9.246, 8.439, 11.654], [10.289, 9.599, 11.688], [4.906, 8.868, 10.378], [2.525, 7.65, 9.398], [8.864, 7.868, 6.351], [1.843, 2.616, 13.085], [1.826, 6.844, 10.569], [5.533, 2.681, 6.688], [7.373, 4.471, 6.048], [2.384, 2.802, 8.904], [0.334, 1.449, 14.741], [8.991, 3.796, 10.409], [5.029, 3.69, 11.126], [10.433, 10.126, 8.579], [5.302, 10.43, 10.478], [8.718, 1.259, 9.736], [8.348, 8.456, 10.339], [3.166, 1.535, 9.592], [7.538, 7.536, 9.289], [9.747, 3.645, 5.399], [7.304, 3.575, 8.492], [9.928, 2.061, 5.779], [5.912, 3.64, 12.487], [10.033, 6.94, 11.664], [4.35, 5.27, 8.808], [6.373, 3.944, 7.199], [3.356, 8.963, 9.834], [0.784, 9.171, 7.567], [3.167, 4.187, 8.689], [1.154, 6.553, 11.98], [3.484, 3.745, 11.591], [6.188, 0.344, 5.669], [8.029, 0.079, 7.515], [1.421, 7.861, 8.252], [1.884, 3.555, 11.71], [2.064, 2.247, 7.44], [4.922, 0.519, 8.022], [7.201, 2.891, 13.175], [10.311, 8.581, 6.43], [8.949, 4.845, 6.181], [3.718, 6.763, 8.888], [5.989, 9.149, 18.488], [7.716, 1.882, 12.013], [8.47, 4.552, 9.052], [4.723, 1.108, 9.547], [1.906, 10.106, 6.884], [2.13, 1.106, 6.307], [8.95, 2.226, 10.999], [5.07, 1.144, 6.522], [5.334, 5.141, 7.539], [3.803, 1.592, 16.627], [5.068, 1.102, 15.716], [5.426, 2.448, 10.142], [7.859, 5.965, 9.542], [7.746, 10.481, 5.909], [3.649, 1.097, 5.724], [9.071, 6.394, 5.676], [5.187, 5.005, 10.182], [6.98, 6.29, 12.034], [9.815, 1.931, 7.408], [0.899, 1.515, 5.308], [3.708, 0.299, 17.602], [9.45, 4.824, 7.738], [9.256, 0.728, 8.347], [8.181, 7.773, 7.836], [7.981, 8.925, 5.469], [5.276, 9.183, 14.374], [6.963, 2.378, 14.665], [8.751, 1.072, 5.192], [1.435, 2.592, 14.702], [5.996, 8.028, 9.475], [1.384, 3.171, 10.172], [3.652, 8.17, 19.024], [7.492, 8.628, 23.176], [5.51, 7.195, 18.561], [9.242, 6.044, 22.077], [5.74, 0.792, 22.074], [4.17, 4.156, 19.431], [5.74, 6.042, 22.078], [7.849, 3.94, 17.249], [7.689, 4.469, 19.348], [7.603, 9.078, 15.938], [0.542, 5.822, 15.818], [10.67, 7.992, 16.489], [2.239, 9.923, 23.545], [9.366, 3.423, 19.472], [0.495, 4.635, 21.598], [4.082, 5.676, 18.025], [0.491, 8.631, 23.176], [2.24, 6.042, 22.081], [0.487, 9.885, 21.592], [2.183, 0.317, 19.935], [4.444, 6.66, 14.016], [3.989, 9.88, 21.59], [0.491, 3.379, 23.178], [7.492, 1.905, 21.786], [2.238, 2.229, 23.602], [6.017, 3.392, 19.345], [9.46, 7.198, 18.316], [5.676, 5.862, 20.024], [9.222, 5.991, 19.902], [9.242, 7.48, 23.604], [0.746, 8.069, 19.069], [5.74, 9.921, 23.547], [7.474, 0.014, 19.222], [0.492, 7.161, 21.786], [8.466, 3.908, 13.349], [10.109, 6.439, 14.165], [9.239, 9.921, 23.551], [4.001, -0.382, 19.449], [9.242, 0.793, 22.076], [3.991, 8.628, 23.175], [0.644, 4.246, 19.573], [2.24, 7.482, 23.605], [7.053, 0.923, 17.488], [0.647, -0.006, 17.464], [7.493, 9.878, 21.591], [3.99, 7.155, 21.789], [2.398, 6.439, 16.268], [8.775, 8.966, 18.796], [5.175, 7.573, 16.552], [6.431, 2.657, 16.561], [0.49, 1.913, 21.784], [4.326, 5.963, 15.827], [1.896, 7.382, 13.112], [7.492, 7.155, 21.787], [9.238, 4.671, 23.548], [10.842, 10.078, 19.311], [9.253, 0.702, 19.932], [7.288, 6.324, 18.028], [5.741, 2.229, 23.601], [3.987, 4.628, 21.595], [2.226, 6.896, 18.363], [5.663, 0.642, 19.998], [7.488, 4.629, 21.593], [3.99, 1.906, 21.787], [5.739, 4.67, 23.55], [3.989, 3.377, 23.178], [9.242, 2.23, 23.604], [2.238, 0.794, 22.073], [2.344, 3.268, 19.337], [5.741, 7.48, 23.601], [7.491, 3.377, 23.176], [2.24, 4.672, 23.557], [2.431, 10.318, 12.77], [2.642, 2.084, 15.654], [7.452, 6.452, 14.655], [10.394, 9.536, 14.497], [0.574, 0.444, 12.957], [1.11, 4.932, 12.16], [2.547, 9.28, 15.447], [1.017, 4.051, 15.206], [8.621, 5.747, 12.898], [9.067, 8.116, 15.038], [6.117, 7.523, 13.3], [4.827, 8.295, 11.887], [0.92, 9.609, 15.998], [5.8, 9.718, 16.271], [0.583, 5.557, 17.949], [2.239, 5.779, 19.972], [4.444, 2.884, 17.392], [9.102, 6.244, 16.47], [5.867, 4.723, 15.943], [10.29, 1.905, 11.787], [8.312, 8.326, 13.011], [3.248, 8.819, 13.691], [7.475, 5.497, 16.338]]}, "run_times": ["melt and quench of 2 cells with the learned potential PET-MAD, 64 runs (167 atoms): 2,811 to 7,148 s each on 4 vCPUs (AMD EPYC, Intel Xeon).", "r²SCAN relaxation, 128 runs (167 atoms): 130 to 963 s each on 16 vCPUs (AMD EPYC, Intel Xeon).", "HSE06 single point, 4 runs (167 atoms): 444 to 1,041 s each on 16 vCPUs (AMD EPYC, Intel Xeon)."]}